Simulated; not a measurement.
{"formula": "LaPdAlGe2", "space_group": "I-4m2", "property": "Bader charges", "method": {"name": "r²SCAN, with Bader's analysis of the density", "program": "our DFT code", "known_error": "In our tests on over 100 crystals, our DFT code's and VASP's mean charges of an element differed by 0.01 e in the median, and by about 0.3 e at most, in perchlorates, where our DFT code's match a calculation with all the electrons."}, "notes": ["A Bader charge is not an oxidation state: in a salt it's usually smaller, and in an alloy it also counts how the atoms share the space.", "Our own script averages the atoms' charges, and gives any maximum of the density on a bond between two like atoms of a non-metal or metalloid to those atoms.", "Electrons between the atoms, as in an electride, count as an atom's unless the density has a maximum there."], "structure": {"cell": {"a": 4.217, "c": 11.014}, "sites": [["La", "2a", 0, 0, 0], ["Pd", "2c", 0, 0.5, 0.25], ["Al", "2d", 0, 0.5, 0.75], ["Ge", "4e", 0, 0, 0.3838]], "relaxed_in": "r²SCAN", "starting_structure": "a calculated one from the Alexandria database"}, "values": {"mean_charges_e": {"La": 1.46, "Pd": -0.79, "Al": 1.64, "Ge": -1.15}, "mean_basin_volumes_Å3": {"La": 22.1, "Pd": 20.8, "Al": 8.9, "Ge": 23.0}}, "ground_state": {"method": "r²SCAN", "program": "our DFT code", "energy_above_hull_meV_per_atom": 88, "magnetic_order": "none"}, "run_times": {"this_property": ["Our DFT code, r²SCAN single point with Bader charges (5 atoms, 864 k-points): 25 s on 4 vCPUs (Intel Xeon)."]}}